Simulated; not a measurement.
{"formula": "InGaN2", "space_group": "I-42d", "property": "point defect", "of": {"defect": "N on In's site"}, "method": {"name": "r²SCAN supercell at one k-point, searched from several starting structures in PBEsol, corrected for its size, and set against HSE06's band edges", "program": "VASP 6.6.1, with our DFT code for the band edges and the permittivity, and pydefect 0.10.1 for the correction", "known_error": "This sort of defect wasn't checked systematically, but donors' levels deeper than 0.1 eV were 0.4 eV from measured ones on average, and anion vacancies' 0.6 eV; formation energies were 0.5 eV off for Schottky and Frenkel pairs, nearly all in halides, and a like calculation of neutral oxygen vacancies was 0.8 eV off."}, "notes": ["Charges from +2 to −2 were calculated, in a supercell of 64 atoms whose images lie 9.5 Å apart. There, at one mean-value k-point, away from Γ, VASP relaxed 19 defect structures with PBEsol, and then, with r²SCAN, the best at each charge that the defect held. A relaxation stops, often at its first step in the second functional, once it is predicted to gain under 4 meV more in the first or 8 meV in the second, and that gain is counted. One that runs out of steps may have up to 50 meV left. The size correction (after Kumagai and Oba) uses a static permittivity of 12.0 to 12.3 by axis.", "Only the nearest neighbours are listed, so longer bonds may be left out."], "caution": "Some of these results are doubtful; see the notes after them.", "values": {"host_band_gap_eV": 1.5, "stable_charges": null, "transition_levels": [{"charges": "+2/+1", "above_valence_band_eV": 0.53, "below_conduction_band_eV": 0.96}, {"charges": "+1/0", "above_valence_band_eV": null, "below_conduction_band_eV": null}], "formation_energy_with_fermi_level_at_valence_band_top_eV": {"+2": 4.92, "+1": 5.45, "0": null}, "formation_energy_with_fermi_level_in_mid_gap_eV": 6.2, "growth_for_these_energies": {"chemical_potentials_from_elements_at_0_K_eV": {"N": -0.2, "In": 0.0}, "in_equilibrium_with": ["the phases into which the crystal would decompose, in its place", "elemental In", "solid InN from the Materials Project"]}, "unpaired_electrons": {"+2": 0, "+1": 1}, "capture_of_a_carrier": {"charge_before": 2, "captures": "electron", "zero_phonon_line_eV": 0.96, "relaxation_energy_eV": 1.18, "mean_phonon_energy_meV": 36, "huang_rhys_factor": 32.7, "classical_barrier_to_nonradiative_capture_eV": 0.01, "emission_peak_if_radiative_eV": null, "emission_width_at_300_K_eV": null}}, "structure": {"cell": {"a": 4.771, "c": 9.364}, "sites": [["In", "4a", 0, 0, 0], ["Ga", "4b", 0, 0, 0.5], ["N", "8d", 0.2863, 0.25, 0.125]], "relaxed_in": "r²SCAN", "starting_structure": "a calculated one from the Alexandria database"}, "ground_state": {"method": "r²SCAN", "program": "our DFT code", "energy_above_hull_meV_per_atom": 33, "magnetic_order": "none"}, "notes_on_the_results": {"notes": ["Aligned by the mean electrostatic potential, HSE06's valence-band top lies 0.52 eV below r²SCAN's, and its conduction-band bottom 0.20 eV above r²SCAN's, whose gap is 0.78 eV with the supercell's settings. Unless it is said below, a deep level stays put while those edges move, so its depth changes by that edge's shift.", "The level (+1/0) isn't given: a further electron may well be held like the one before it, but this method can't show how deeply. It isn't known whether the defect can turn negative.", "At a charge of +2, it has 3 N at 1.37 to 1.40 Å, where In had 4 N at 2.16 Å (of which 1 N is now 2.87 Å away), and lies 0.6 Å off the site, and 3 N atoms have moved 0.6 to 0.7 Å towards the defect's site. At a charge of +1, with one unpaired electron and 71% of the atoms' spin on one N, it has 2 N at 1.32 to 1.37 Å, where In had 4 N at 2.16 Å (of which 2 N are now 2.80 to 2.99 Å away), and lies 0.9 Å off the site.", "By these energies the crystal can't form from N₂ at 1000 K and 1 bar (−1.03 eV for N), so, of the growths that its competing phases allow, the one that needs the least of that gas is taken, whether or not it is the best. These energies put the crystal 33 meV per atom above its competing phases of other formulas, so it is taken as level with them, which narrows the chemical potentials' range or fixes them.", "At a charge of +2 the defect can capture an electron from the conduction-band bottom, which frees 0.96 eV. The atoms then move, by 7.0 amu^½ Å in mass-weighted distance, and give 1.18 eV to phonons, which is more than that, so it gives off no light. Of that relaxation, 0.09 eV is the correction for the cell's size, mostly for the ions' polarisation beyond it. The motion and its forces are only those within the cell. By the forces that set off that motion, the phonons' mean energy is 36 meV, and so the Huang–Rhys factor is 33. The two states' parabolas cross 0.01 eV up, which is the classical barrier to capture without light. Any error in HSE06's gap passes into these energies. Stiff modes rule the phonons' mean energy, so the Huang–Rhys factor is a lower bound. In our tests in GaN, this method's emission peaks were 0.15 to 0.9 eV too low.", "These further numbers aren't settled. By r²SCAN's own states, at +2, +1, 0, −1 and −2, (+1/0) lies 0.07 eV inside the conduction band.", "A separate search, for the crystal's doping limits, found this defect lower, with a formation energy at the valence-band top of 4.47 eV at a charge of +3. So which charges are stable isn't settled, nor is any level or energy that this undercuts.", "These numbers aren't settled, and are only for information. The charges that came out stable are +2, +1 and 0. With the Fermi level at the valence-band top, the formation energy came out at 6.94 eV or less at a charge of 0. A bound isn't a run's energy, but that of the next charge with a weakly bound carrier added.", "With the Fermi level at the valence-band top, the formation energy is 8.86 eV at a charge of −1 and 11.85 eV at −2. By these runs those charges are never stable, and in a larger cell the defect may not keep them.", "The remaining notes are on the crystal's structure and ground state.", "At its size, the gap in r²SCAN is typically 20 to 40% too narrow, by our tests, and can be under half the real one."]}, "run_times": {"this_property": ["Our DFT code, r²SCAN single point (8 atoms, 5×5×5 k-mesh): 7 s on 4 vCPUs (AMD EPYC).", "Our DFT code, HSE06 single point (8 atoms, 147 k-points): 8.5 min on 16 vCPUs (AMD EPYC).", "Our DFT code, r²SCAN single point with band energies (8 atoms, 6×6×6 k-mesh, bands at 4 k-points): 8 s on 4 vCPUs (AMD EPYC).", "Our DFT code, r²SCAN DFPT Γ-point phonons, permittivity and Born charges with their ground state (8 atoms, 400 k-points, further k-points of its own for the field's response): 30 s on 16 vCPUs (AMD EPYC).", "pydefect, finite-size charge corrections, 21 runs: 2 to 3 s each on 4 vCPUs (AMD EPYC), summing to 56 s.", "Its runs, timed or not, include those on the perfect crystal, and any on an element, but not those behind its hull of competing phases."]}}